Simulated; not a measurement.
{"formula": "CaBi2SnO8", "space_group": "Cmmm", "property": "elastic stiffness", "method": {"name": "r²SCAN, from the stresses under strains of about 2% with the atoms relaxed, at 0 K", "program": "dft", "known_error": "In our tests of r²SCAN on semiconductors and insulators without moments, the bulk modulus was typically 6% from the measured one (167 crystals), and the shear modulus 4%, mostly too high (57). The strained cells have tetrahedra with Blöchl's correction."}, "notes": ["The constants are the independent ones, in Voigt's notation, with x along a and y in the plane of a and b.", "The first three moduli are a polycrystal's, as Hill's means of Reuss's and Voigt's bounds, and they give the sound speeds and the Debye temperature. The hydrostatic bulk modulus is a single crystal's, in the limit of zero pressure. The minimum conductivity is Cahill's estimate of what vibrations alone would carry in the same solid fully disordered, at high temperature, and isn't the crystal's.", "An elastically stable crystal can still have unstable vibrations.", "The values leave out spin–orbit coupling.", "The remaining notes are on the crystal's structure and ground state.", "The ground state's two gaps alone don't show whether spin–orbit coupling has inverted the bands.", "The gap of an oxide of Zn, Cd, In or tetravalent Sn in r²SCAN is often half the real one."], "caution": "Some of these results are doubtful; see the notes after them.", "structure": {"cell": {"a": 6.79, "b": 7.122, "c": 6.729}, "sites": [["Ca", "2a", 0, 0, 0], ["Bi", "4l", 0, 0.5, 0.2515], ["Sn", "2d", 0, 0, 0.5], ["O", "4i", 0, 0.3181, 0], ["O", "4j", 0, 0.3016, 0.5], ["O", "8o", 0.1976, 0, 0.2716]], "relaxed_in": "r²SCAN", "starting_structure": "a calculated one from the Alexandria database"}, "values": {"bulk_modulus_GPa": 145, "shear_modulus_GPa": 65.7, "young_modulus_GPa": 171, "poisson_ratio": 0.3, "elastically_stable": true, "elastic_constants_GPa": {"C11": 358, "C12": 1.3, "C13": 118, "C22": 257, "C23": 88.7, "C33": 305, "C44": 45.0, "C55": 86.9, "C66": 24.0}, "density_g_per_cm3": 7.19, "hydrostatic_bulk_modulus_GPa": 141, "bulk_modulus_bounds_GPa": [141, 148], "shear_modulus_bounds_GPa": [52.9, 78.6], "universal_anisotropy_index": 2.5, "bulk_over_shear_modulus": 2.2, "young_moduli_along_x_y_z_GPa": [307, 227, 235], "linear_compressibilities_along_x_y_z_per_TPa": [2.32, 3.4, 1.39], "longitudinal_sound_speed_km_per_s": 5.68, "transverse_sound_speed_km_per_s": 3.02, "mean_sound_speed_km_per_s": 3.38, "debye_temperature_K": 422, "minimum_lattice_thermal_conductivity_W_per_m_K": 1.1}, "ground_state": {"method": "r²SCAN", "program": "dft", "energy_above_hull_meV_per_atom": 71, "magnetic_order": "none"}, "notes_on_the_results": {"notes": ["The crystal is so anisotropic that its polycrystal's shear modulus, and what follows from that, is only a rough guide.", "A strain moves atoms by up to 0.08 Å, so a constant may depend on the strain's size. In one such metal, a shear constant was two fifths lower at a third of the strain, and in another it hardly changed."]}, "run_times": {"this_property": ["r²SCAN relaxation in a fixed cell for the elastic constants, 7 runs (12 atoms, 1,960 k-points): from 25 s (2 steps) to 54 s (6 steps) on 16 vCPUs, summing to 4.4 min.", "r²SCAN single point for the elastic constants (12 atoms, 1,960 k-points): 29 s on 16 vCPUs (AMD EPYC).", "Together these used 78 vCPU-minutes."]}}